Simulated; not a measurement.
{"formula": "Cu6FeO8", "space_group": "Fm-3m", "property": "optical response and colour of a metal", "method": {"name": "r²SCAN+U (U = 3 eV on Cu and 2.5 eV on Fe)", "program": "dft", "known_error": "In our tests on 21 metals, its reflectance near 633 nm missed the measured one by 4 percentage points in the median, but by 19 to 28 in copper, TiN and AuAl₂, and in an earlier test by 38 in VN."}, "notes": ["The spectrum is that of independent particles, without local fields or spin–orbit coupling. The free electrons' damping isn't calculated, but taken as 0.1 eV. The transitions between bands are smeared by 0.1 eV, and their lifetimes, which would smooth peaks and dips, are left out.", "A reflectance is a flat surface's at normal incidence, and the colour is that of its mirror reflection in daylight. They and ε are means over polarisations. The film is free-standing and has that mean ε, and the sunlight is AM1.5G. The sphere is far smaller than the wavelength, and a value for a range is a mean over photon energy. The dip is the lowest clear local minimum from 390 to 750 nm, and its place is only rough.", "The remaining notes are on the crystal's structure and ground state.", "r²SCAN+U can choose the wrong magnetic order, or give one to a crystal that really has none."], "caution": "Some of these results are doubtful; see the notes after them.", "values": {"unscreened_plasma_energy_of_free_electrons_eV": null, "lowest_plasmon_eV": null, "interband_onset_eV": null, "reflectance_percent": {"450 nm": 23, "550 nm": 26, "633 nm": 22, "650 nm": 22}, "permittivity_at_633_nm": {"ε1": 6.6, "ε2": 3.0}, "dip_in_reflectance": {"wavelength_nm": 420, "reflectance_percent": 19}, "interband_ε2": {"0.5 eV": 5.8, "0.75 eV": 6.7, "1 eV": 7.6, "1.25 eV": 5.7, "1.5 eV": 3.0, "2 eV": 3.1, "3 eV": 3.4, "5 eV": 2.9}, "colour_CIELAB": {"L*": 57, "a*": -4, "b*": 3, "C*": 5}, "sunlight_absorbed_by_an_opaque_piece_percent": 76, "daylight_through_a_10_nm_film_percent": 61, "width_of_hyperbolic_range_eV": null, "absorption_of_a_small_sphere_in_water_um2_per_um3": {"400 to 700 nm": 11, "700 to 1350 nm": 6.6}, "mean_interband_ε2_from_800_to_2500_nm": 5.9}, "structure": {"cell": {"a": 9.059}, "sites": [["Cu", "24d", 0, 0.25, 0.25], ["Fe", "4a", 0, 0, 0], ["O", "32f", 0.1388, 0.1388, 0.1388]], "relaxed_in": "r²SCAN+U (U = 3 eV on Cu and 2.5 eV on Fe)", "starting_structure": "a calculated one, made by putting other elements into a structure from the Materials Project or the Crystallography Open Database and relaxing it with the learned potential PET-OMat"}, "ground_state": {"method": "r²SCAN+U", "program": "dft", "energy_above_hull_meV_per_atom": 80, "magnetic_order": "ferrimagnetic", "kind_of_order_is_decided_in_this_method": false}, "notes_on_the_results": {"notes": ["In this method it is a semimetal, whose few free carriers depend on how the Fermi level is smeared. Their plasma energy comes out about 0.1 eV, which is too rough to count as a value, and the plasmon gets none either.", "Up to 8 eV, the mean ε₂ of the transitions between bands has local peaks of 7.7 at 1.0 eV, 5.3 at 2.6 eV, 6.0 at 4.3 eV and 3.1 at 6.2 eV. It is already over 1 at 0.3 eV, the lowest energy that is looked at, so no onset is given.", "At 633 nm, depending on the polarisation, the reflectance runs from 20 to 25%, a contrast of 6 points by the unrounded values.", "Between 0.5 and 5 eV, a small sphere of it in water absorbs with its most prominent peak at 4.96 eV, where its cross-section for each volume is 62 μm² per μm³ and ε is 0.42 + 3.1i for the polarisation that absorbs most. The sphere's plasmon needs ε₁ near −3.5 and a small ε₂.", "r²SCAN+U puts the filled d bands of Cu too high, so any transitions from them begin too low, in a true metal by some tenths of an eV. These are the figures of the magnetic order that is given, and can change much with that order. The plasma energy and colour can be far off if the moments are false. Its magnetic order, with its orbitals, has less symmetry than the structure, and so adds to any difference between polarisations. Domains, or warmth, would average that part out.", "The order of its spins splits polarisations that the structure makes alike, so its contrast between polarisations and any hyperbolic range may owe something to that order, and aren't given as values.", "The remaining notes are on the crystal's structure and ground state.", "The magnetic order is undecided, since the lowest states are too close to rank with confidence.", "In its magnetic order, a distortion strains the crystal by up to 1.2% and shifts atoms by up to 0.07 Å, which is averaged out in the structure that is given.", "The crystal comes out as a metal with its U, which suits insulators: a U favours moments, and an order of charges or orbitals that would open a gap can be missed."]}, "run_times": {"this_property": ["r²SCAN+U single point with independent-particle optics (15 atoms, 8×8×8 k-mesh, 156 bands, k·p interpolation between the k-points, spin-polarised): 4.0 min on 16 vCPUs (Intel Xeon)."]}}